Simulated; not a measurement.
{"formula": "BaTi(AsO4)2", "space_group": "C2/m", "property": "large polarons", "method": {"name": "r²SCAN, by Fröhlich's model and Feynman's solution of it, from the band masses, the Born charges and the vibrations at Γ", "program": "dft", "known_error": "In our tests on six simple semiconductors and halides, the electrons' coupling lay within 20% of the value that follows from measurements in five (listed by Devreese, arXiv:cond-mat/0004497) and was half of it in CuCl (whose measured phonon we took from memory), and holes, edges of d or f bands and compounds of Pb, Bi or Po weren't tested."}, "notes": ["Spin–orbit coupling is left out. Where an edge is made of the levels of As, other than s levels, it can change that carrier's mass severalfold, and the other values change with the mass.", "Masses are in electron masses, at the polar phonons' energy from each band edge, and α is the Fröhlich coupling. The model leaves out short-range forces, which can trap a carrier whatever its α.", "Here k is in the reciprocal vectors of the cell that is given.", "The remaining notes are on the crystal's structure and ground state.", "In a wide-gap oxide of Ti, V, Nb, Ta, Mo or W, the gap in r²SCAN is typically 0 to 15% below the measured edge of absorption, by our tests."], "structure": {"cell": {"a": 8.374, "b": 5.444, "c": 7.82, "beta": 94.44}, "sites": [["Ba", "2a", 0, 0, 0], ["Ti", "2c", 0, 0, 0.5], ["As", "4i", 0.3702, 0, 0.7053], ["O", "4i", 0.226, 0, 0.5433], ["O", "4i", 0.3118, 0, 0.9032], ["O", "8j", 0.0134, 0.2477, 0.3175]], "relaxed_in": "r²SCAN", "starting_structure": "a calculated one from the Materials Project"}, "values": {"electron_frohlich_coupling": 5.28, "electron_polaron_binding_meV": 322, "electron_polaron_mass_m_e": null, "hole_frohlich_coupling": null, "hole_polaron_binding_meV": null, "hole_polaron_mass_m_e": null, "mean_longitudinal_polar_phonon_meV": 57}, "ground_state": {"method": "r²SCAN", "program": "dft", "energy_above_hull_meV_per_atom": 0, "magnetic_order": "none"}, "notes_on_the_results": {"notes": ["ε∞ is 3.52 and ε₀ is 16.7, and 1/ε∞ − 1/ε₀, as a mean over directions, is 0.221. The longitudinal polar modes that screen most lie between 17 and 117 meV. One mean stands for them only roughly.", "Electrons, at the zone-boundary point k = (1, 0, −0.5): the conductivity mass is 1.7, and α uses ⟨√m⟩² = 2.1. Summed over the polar modes, α is 5.28, and with a mean phonon of 56 meV the length √(ħ/2mω) is 5.6 Å. The polaron is bound by 322 meV, and its mass is 15. With the band's anisotropy, the coupling adds to the polaron's mass, to first order, as α = 7.20 would in a round band. By direction and band, the masses run from about 0.87 to 26 or more, so one mass stands for them only roughly. The polaron's mass counts as no value, since at so strong a coupling it rises steeply with any error in α, and the carrier may trap itself. At the zone-boundary point k = (1, 0, 0) the conduction bands are within 0.03 eV of this edge, which a parabola with that conductivity mass wouldn't be, so the electrons' values are rough.", "Holes, at the zone-boundary point k = (1, 0, 0): the conductivity mass is 2.7, and α uses ⟨√m⟩² = 3.4. Summed over the polar modes, α is 6.58, and with a mean phonon of 58 meV the length √(ħ/2mω) is 4.4 Å. The polaron is bound by 437 meV, and its mass is 65. With the band's anisotropy, the coupling adds to the polaron's mass, to first order, as α = 8.74 would in a round band. By direction and band, the masses run from about 1.8 to 46 or more, so one mass stands for them only roughly. The polaron's binding and mass are unsure, since so strongly coupled a carrier may well trap itself and hop, which a large polaron's model doesn't describe. Many carriers would lie further from the edge than the band was followed, so the conductivity mass and the polaron's mass are rough. None of these numbers for the holes counts as a value, since in r²SCAN another valley at a point near k = (0.29, 0, −0.36), or a flat stretch of the band, lies within 0.05 eV of their edge, and the model leaves that out.", "Each band within 0.12 eV of an edge is calculated out to 0.4 Å⁻¹ from it, and interpolated smoothly between the calculated directions. The conductivity mass is from the carriers' mean squared speed in those bands, by Boltzmann's weights. Their kT is set to two fifths of the phonons' energy, so that a parabolic band's current would be carried at that energy.", "For the coupling and the range of masses, a band is taken as a parabola in each direction, which understates α and the polaron's mass where it flattens further out. Where it doesn't reach the phonons' energy, the parabola is fitted where it comes nearest to that, and is rough. In the coupling, a split-off band counts by its Boltzmann factor at 300 K, or is left out if it's over 0.04 eV away and flat in some direction. A polaron's mass is the conductivity mass times the factor that Feynman's whole solution gives for the ellipsoid that best fits its band."]}, "run_times": {"this_property": ["r²SCAN DFPT Γ-point phonons, permittivity and Born charges with their ground state (12 atoms, 48 k-points, further k-points of its own for the field's response): 24 s on 16 vCPUs (Intel Xeon).", "r²SCAN single point with band energies, 2 runs (12 atoms, 48 k-points, bands at 105 k-points): 8 to 14 s each on 16 vCPUs (Intel Xeon).", "r²SCAN single point with band energies, 2 runs (12 atoms, 48 k-points, bands at 10 k-points): 10 to 11 s each on 4 vCPUs (Intel Xeon).", "Together these used 14 vCPU-minutes."]}}